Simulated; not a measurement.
{"subject": "Segregation of Al to the coincidence interface of Rh(111) with β-Si3N4(0001)", "series": ["Guests at the coincidence interface of Rh(111) with β-Si3N4(0001), in which the guest changes", "Al at the interfaces of Rh (fcc), in which the other material or the faces that meet changes"], "method": "Plane-wave PAW r²SCAN, at a cutoff of 510 eV, with no spin–orbit coupling, zero-point energy or entropy. The periodic cell has 293 sites and one guest for every 1.56 nm² of the interface, 13.4 Å from its images. Its size is fixed, and its second interface, whose atoms are held, is 10.7 Å away across the Rh. The learned potential PET-MAD proposed forms at the interface from 33 starts. r²SCAN relaxed 8 of those forms, mostly the likeliest to be lowest. The perfect crystal, in a cell of 108 sites, was searched likewise. The starts had the guest both on sites and in holes, and an atom that it replaces goes to the perfect crystal. A guest beside a vacancy wasn't tried, and a large one may lie lower there. Nor was it tried on the sites of the Si3N4 or inside that, where it may lie lower. Relaxations ran to 0.015 eV/Å, looser than the program's default, on 2 k-points with a Gaussian smearing of 0.25 eV. Each energy is a single point on 19 k-points, at a smearing of 0.15 eV, with a search for lower electronic states, extrapolated to no smearing. In those the program solves a few k-points and interpolates to the rest, which isn't its default, and the search's trials take a coarser mesh. The other cells' meshes are about as dense. The other methods are such single points on r²SCAN's lowest structures, scaled to their own volume of Rh: PBEsol (480 eV, lengths × 0.9943) and RPBE (480 eV, lengths × 1.0142). Neighbours are an element's atoms up to 1.25 times as far as its nearest. A segregation energy is a form's energy less that of the guest's lowest form in the perfect crystal, so a negative one means that the interface binds it. Whether the guest would dissolve or precipitate isn't tested.", "known_errors": "In our tests on 6 cases at interfaces, twice the area moved the lowest segregation energy by 0.04 eV on average (8% of the mean size, and at most 0.11 eV), and the change in the work of separation by 0.07 eV on average (8% of the mean size, and at most 0.18 eV). Harder searches on other potentials found a form over 0.05 eV lower, in the bulk or at the interface, in none of 20 random cases, and on the faces in 4 of 20. None of those tests had a compound wire or SiO2. ", "lab_check": "Too few measurements could be compared to pass or fail our segregation energies at interfaces. Against the only one, a loosely measured enthalpy at Al's interface with Al₂O₃, r²SCAN bound the guest too weakly, by 57% of the measured size.", "clean_interface": {"method": "r²SCAN", "surface_cells_of_wire_and_partner": [25, 3], "angle_between_their_shortest_lattice_vectors_deg": 30.0, "wire_strain_percent": 0, "partner_principal_strains_percent": [2.0, 2.0], "wire_thickness_A": 10.7, "partner_thickness_A": 12.0, "wire_atoms_in_a_full_layer": 25, "wire_atoms_added_at_the_interface": 0, "wires_outer_layers": [{"atoms": 25, "spacing_from_the_partners_first_layer_A": 1.95}], "pairs_across_the_interface": {"Rh-N": {"shortest_A": 2.08, "within_2.56_A": {"pairs_per_nm2": 11.5, "mean_A": 2.2}}, "Rh-Si": {"shortest_A": 2.26, "within_3.04_A": {"pairs_per_nm2": 19.2, "mean_A": 2.67}}}, "work_of_separation_J_m2": 2.5, "work_of_parting_one_layer_within_the_wire_J_m2": 3.88, "found_by": "learned potentials' searches over translations and the number of the wire's atoms, with the lowest forms relaxed in r²SCAN. The orientation and termination were chosen, and the interface was kept sharp."}, "in_the_perfect_crystal": [{"form": "in place of Rh", "r²SCAN": {"site_without_the_guest": {"neighbours": "12 Rh at a mean 2.69 Å", "Voronoi_volume_A3": 13.7}, "guest_to_neighbours_A": {"Rh": [2.68, 2.68, 2.68, 2.68, 2.68, 2.68, 2.68, 2.68, 2.68, 2.68, 2.68, 2.68]}, "guest_Voronoi_volume_A3": 13.6, "largest_move_of_the_host_A": 0.01, "guest_Bader_charge_e": 2.13}}], "at_the_interface": [{"form": "in place of Rh, 3.2 Å from the plane", "such_places_per_nm2": 0.64, "r²SCAN": {"site_without_the_guest": {"neighbours": "12 Rh at a mean 2.69 Å", "Voronoi_volume_A3": 13.8}, "guest_to_neighbours_A": {"Rh": [2.66, 2.66, 2.66, 2.66, 2.66, 2.66, 2.68, 2.68, 2.68, 2.71, 2.71, 2.71]}, "guest_Voronoi_volume_A3": 13.6, "largest_move_of_the_host_A": 0.04, "guest_Bader_charge_e": 2.14, "segregation_energy_eV": -0.4}}, {"form": "in place of Rh, 0.9 Å from the plane", "such_places_per_nm2": 1.92, "r²SCAN": {"site_without_the_guest": {"neighbours": "1 N at a mean 2.08 Å and 9 Rh at a mean 2.71 Å", "Voronoi_volume_A3": 14.3}, "guest_to_neighbours_A": {"N": [1.93], "Rh": [2.63, 2.65, 2.67, 2.67, 2.68, 2.86, 2.89, 2.94, 2.95]}, "guest_Voronoi_volume_A3": 14.4, "largest_move_of_the_host_A": 0.1, "guest_Bader_charge_e": 2.1, "segregation_energy_eV": -0.36}}, {"form": "in place of Rh, 3.2 Å from the plane", "such_places_per_nm2": 1.92, "r²SCAN": {"site_without_the_guest": {"neighbours": "12 Rh at a mean 2.69 Å", "Voronoi_volume_A3": 13.8}, "guest_to_neighbours_A": {"Rh": [2.58, 2.65, 2.65, 2.66, 2.68, 2.68, 2.68, 2.7, 2.71, 2.71, 2.73, 2.74]}, "guest_Voronoi_volume_A3": 13.6, "largest_move_of_the_host_A": 0.06, "guest_Bader_charge_e": 2.13, "segregation_energy_eV": -0.31}}, {"form": "in place of Rh, 1.1 Å from the plane", "such_places_per_nm2": 0.64, "r²SCAN": {"site_without_the_guest": {"neighbours": "9 Rh at a mean 2.64 Å and 4 N at a mean 3.22 Å", "Voronoi_volume_A3": 15.1}, "guest_to_neighbours_A": {"Rh": [2.49, 2.49, 2.49, 2.58, 2.59, 2.59, 2.78, 2.78, 2.78], "N": [3.24, 3.25, 3.25, 3.37]}, "guest_Voronoi_volume_A3": 14.8, "largest_move_of_the_host_A": 0.09, "guest_Bader_charge_e": 2.04, "segregation_energy_eV": -0.3}}, {"form": "in place of Rh, 0.8 Å from the plane", "such_places_per_nm2": 1.92, "r²SCAN": {"site_without_the_guest": {"neighbours": "1 N at a mean 2.11 Å and 9 Rh at a mean 2.72 Å", "Voronoi_volume_A3": 14.3}, "guest_to_neighbours_A": {"N": [1.97], "Rh": [2.54, 2.6, 2.65, 2.67, 2.7, 2.83, 2.83, 2.89, 2.89]}, "guest_Voronoi_volume_A3": 13.9, "largest_move_of_the_host_A": 0.18, "guest_Bader_charge_e": 2.14, "segregation_energy_eV": -0.28}}, {"form": "in place of Rh, 3.3 Å from the plane", "such_places_per_nm2": 1.92, "r²SCAN": {"site_without_the_guest": {"neighbours": "12 Rh at a mean 2.69 Å", "Voronoi_volume_A3": 13.8}, "guest_to_neighbours_A": {"Rh": [2.6, 2.6, 2.62, 2.63, 2.63, 2.67, 2.68, 2.7, 2.7, 2.72, 2.77, 2.9]}, "guest_Voronoi_volume_A3": 13.6, "largest_move_of_the_host_A": 0.04, "guest_Bader_charge_e": 2.1, "segregation_energy_eV": -0.26}}, {"form": "in place of Rh, 1.0 Å from the plane (the roomiest site)", "such_places_per_nm2": 1.92, "r²SCAN": {"site_without_the_guest": {"neighbours": "9 Rh at a mean 2.67 Å, 2 Si at a mean 3.23 Å and 5 N at a mean 3.43 Å", "Voronoi_volume_A3": 15.2}, "guest_to_neighbours_A": {"Rh": [2.57, 2.58, 2.58, 2.59, 2.6, 2.69, 2.69, 2.7, 2.7], "N": [3.13, 3.21, 3.75, 3.81, 3.9], "Si": [3.14, 3.68]}, "guest_Voronoi_volume_A3": 15.1, "largest_move_of_the_host_A": 0.08, "guest_Bader_charge_e": 2.01, "segregation_energy_eV": -0.21}}, {"form": "in place of Rh, 1.0 Å from the plane (the tightest site)", "such_places_per_nm2": 1.92, "r²SCAN": {"site_without_the_guest": {"neighbours": "1 N at a mean 2.08 Å, 1 Si at a mean 2.40 Å and 9 Rh at a mean 2.69 Å", "Voronoi_volume_A3": 12.8}, "guest_to_neighbours_A": {"N": [1.92], "Si": [2.52], "Rh": [2.55, 2.55, 2.58, 2.62, 2.74, 2.75, 2.78, 2.8, 2.93]}, "guest_Voronoi_volume_A3": 12.6, "largest_move_of_the_host_A": 0.12, "guest_Bader_charge_e": 2.19, "segregation_energy_eV": 0.02}}], "lowest_form": {"segregation_energy_eV": {"r²SCAN": -0.4, "PBEsol": -0.34, "RPBE": -0.34}, "agreement": "The methods agree on the sign. In r²SCAN, PBEsol and RPBE the interface binds the guest. They span 0.06 eV, or 15% of the largest."}, "cohesion": {"method": "The cell is parted between its two materials by 13 Å of vacuum, with a dipole correction, and relaxed. The change in the work of separation is the guest's energy on the faces less that in its lowest form at the interface (Rice and Wang's measure), so a positive one strengthens it and a negative one embrittles it. This is ideal brittle parting, with no plasticity, and it matters only as far as the guest gathers there. r²SCAN relaxed 4 of the potential's forms on the faces. The two materials stay joined at the cell's second interface.", "lab_check": "This sort missed its lab check, of the sign of a guest's effect on adhesion. With the guest in the lowest form that counted on either face, r²SCAN (in some cases r²SCAN+rVV10) had the right sign in 12 of 13 cases where it lowers a measured adhesion, and in 6 of 11 where it raises one (3 of 11 before we found values on oxides' faces unsound, and stopped counting them). With the guest kept on the wire's face those were 9 of 13 and 9 of 11. Most of the measurements are loose, and a bare face can be far more reactive than a real one.", "doubts": ["Some of these results are doubtful; see the notes after them."], "with_the_guest_on_the_face_of_the_wire": {"form": "in place of Rh, 2.2 Å beneath the outermost plane of the face of Rh", "r²SCAN": {"site_without_the_guest": {"neighbours": "12 Rh at a mean 2.68 Å", "Voronoi_volume_A3": 13.5}, "guest_to_neighbours_A": {"Rh": [2.62, 2.63, 2.63, 2.67, 2.67, 2.67, 2.67, 2.67, 2.67, 2.68, 2.68, 2.68]}, "guest_Voronoi_volume_A3": 13.3, "largest_move_of_the_host_A": 0.03, "guest_Bader_charge_e": 2.18, "change_in_work_function_eV": -0.02, "segregation_energy_eV": -0.31}, "change_in_work_of_separation_eV_per_guest": {"r²SCAN": 0.09, "PBEsol": 0.09, "RPBE": 0.07}, "at_this_coverage": {"r²SCAN": {"J_m2": 0.01, "percent_of_the_clean_work": 0.4}}, "agreement": "The methods agree on the sign. In r²SCAN, PBEsol and RPBE it raises the work of separation of the interface. They span 0.02 eV, or 22% of the largest."}, "with_the_guest_on_the_face_of_the_other_material": {"form": "added, 0.2 Å beneath the outermost plane of the face of Si3N4", "r²SCAN": {"guest_to_neighbours_A": {"N": [1.88, 1.9, 2.14], "Si": [2.36, 2.5]}, "largest_move_of_the_host_A": 0.69, "guest_Bader_charge_e": 2.27, "change_in_work_function_eV": -0.3}, "at_this_coverage": {"r²SCAN": {"J_m2": 0.09, "percent_of_the_clean_work": 3.8}}}, "notes_on_the_results": {"doubts": ["Relaxed again without the guest, the host of the form on the Si3N4 ends in another form, 0.67 eV below the clean parted cell in r²SCAN. The guest's energies there count from that host. If it takes that form only once the guest has gone, they're too high by as much.", "In r²SCAN, on the faces, the cell without the guest is magnetic, which may be an artefact.", "So its faces are metastable, and the value of a guest that disturbs them is unsure by up to about 0.7 eV.", "The bare Si3N4 is rough and soft. "]}}, "structure": {"about": "The lowest form at the interface, relaxed in r²SCAN, in Å, from the guest outwards. The interface is normal to z.", "cell": [[13.437, 0.0, 0.0], [-6.718, 11.637, 0.0], [0.0, 0.0, 22.73]], "atoms": "Al 0.00 0.00 0.00; Rh -1.34 -0.72 2.18; Rh -0.02 -1.55 -2.16; Rh 0.05 1.52 2.18; Rh 1.30 -0.80 2.18; Rh 1.35 0.76 -2.16; Rh -1.33 0.79 -2.16; Rh 1.30 -2.34 0.03; Rh -2.68 0.05 0.03; Rh 1.38 2.30 0.03; Rh 2.71 -0.05 0.07; Rh -1.31 2.37 0.07; Rh -1.40 -2.32 0.07; Rh 2.69 1.41 2.23; Rh -2.56 1.63 2.23; Rh -0.13 -3.03 2.23; Rh -2.69 -1.54 -2.13; Rh 2.69 -1.56 -2.13; Rh 0.01 3.11 -2.13; Rh 1.35 -0.77 -4.32; Rh -1.35 -0.78 -4.33; Rh 0.00 1.56 -4.33; Rh 1.33 -3.86 -2.14; Rh -4.00 0.79 -2.14; Rh 2.68 3.08 -2.14; Rh -1.33 -3.86 -2.15; Rh -2.68 3.09 -2.15; Rh 4.01 0.78 -2.15; Rh -4.09 -0.62 2.16; Rh 2.58 -3.23 2.16; Rh 1.51 3.85 2.16; Rh 4.02 -2.36 0.05; Rh -4.03 2.34 0.14; Rh -0.01 -4.67 0.13; Rh -4.06 -2.30 0.05; Rh 4.05 2.32 0.13; Rh 0.04 4.67 0.05; Rh 4.03 -0.86 2.31; Rh -2.76 -3.06 2.33; Rh -1.26 3.92 2.33; N -0.08 -2.57 4.25; N -2.18 1.36 4.26; N 2.27 1.21 4.26; Rh -2.68 -4.65 0.00; Rh -2.69 4.64 0.00; Rh 5.37 0.01 -0.01; Rh 0.01 -3.09 -4.45; Rh -2.68 1.54 -4.45; Rh 2.67 1.56 -4.45; Rh 2.69 -4.71 -0.04; Rh -5.42 0.03 -0.04; Rh 2.74 4.68 -0.03; N 0.00 0.00 5.48; Si -3.38 -1.54 4.19; Si 0.36 3.70 4.19; Si 3.03 -2.16 4.19; Si -0.66 -1.63 5.54; Si -1.08 1.39 5.54; Si 1.74 0.24 5.54; Si -3.87 1.56 4.23; Rh -4.01 -0.77 -4.33; Si 0.59 -4.13 4.24; Si 3.29 2.58 4.23; Rh 1.34 3.86 -4.33; Rh 2.67 -3.08 -4.33; Rh -2.69 -3.11 -4.32; Rh 4.04 -0.77 -4.32; Rh -1.35 3.89 -4.32; Rh -4.02 -3.88 -2.17; Rh 5.37 -1.54 -2.16; Rh -5.37 -1.55 -2.17; Rh -1.35 5.43 -2.17; Rh 4.03 -3.87 -2.17; Rh 1.34 5.43 -2.17; Rh -3.97 3.95 2.38; Rh -1.43 -5.42 2.37; Rh 5.41 1.47 2.38; Rh -5.41 1.71 2.38; Rh 4.18 3.83 2.38; Rh 1.23 -5.54 2.38; N -4.48 -0.14 4.25; N 2.12 3.95 4.25; N 2.36 -3.81 4.25; N -2.41 -1.48 5.62; N -0.08 2.83 5.62; N 2.50 -1.34 5.62; Rh 0.00 0.00 -6.45; Rh -5.36 3.08 -2.12; Rh 5.35 -3.13 2.34; N -0.33 5.28 4.15; N -4.41 -2.92 4.15; N 4.74 -2.37 4.16; Rh 1.32 -5.39 -4.31; Rh -5.33 1.56 -4.31; Rh 4.01 3.84 -4.31; Rh 6.68 -0.83 2.05; Rh -1.34 -2.42 -6.52; Rh 2.77 0.05 -6.52; Rh -1.43 2.38 -6.52; Rh -1.36 -5.41 -4.37; Rh 5.36 1.53 -4.37; Rh -4.01 3.88 -4.37; Rh -4.04 5.41 -2.19; Rh -5.37 4.65 0.02; Rh 4.10 -5.44 2.05; Rh -6.73 2.33 0.03; Rh 6.72 -2.37 0.00; Rh 5.41 -4.63 0.00; Rh -6.73 0.79 -2.19; Rh 1.36 -2.30 -6.73; Rh -2.67 -0.02 -6.73; Rh 1.32 2.33 -6.73; N -0.22 -2.46 7.03; N -2.02 1.42 7.03; N 2.24 1.04 7.03; N -4.32 2.47 5.64; N 0.02 -4.98 5.64; N 4.31 2.51 5.64; Si -6.26 -0.27 4.18; Si 2.90 5.55 4.18; Si 3.36 -5.29 4.18; Rh 5.37 -3.06 -4.38; N -4.46 5.00 4.14; Si -3.43 -1.43 7.04; Si 0.48 3.69 7.04; Si 2.96 -2.25 7.04; Rh 4.02 -5.43 -4.34; Rh 6.73 -0.76 -4.34; Rh -6.71 3.88 2.16; Rh 0.02 -4.64 -6.60; Rh -4.03 2.31 -6.60; Rh 4.02 2.35 -6.60; Rh 6.72 -3.88 -2.25; Rh -4.01 -2.37 -6.65; Rh 4.06 -2.28 -6.65; Rh -0.05 4.66 -6.65; N -6.88 1.36 4.15; Si -3.76 1.61 7.05; Si 0.49 -4.07 7.05; Si 3.28 2.45 7.05; N -4.46 0.00 7.02; N 2.24 -3.87 7.02; N 2.23 3.87 7.02; Si 5.71 -2.46 5.58; Rh 2.63 -4.61 -6.47; Rh -5.31 0.03 -6.47; Rh 2.68 4.59 -6.47; N 0.00 0.00 8.46; Si -4.99 4.09 5.54; N 0.00 0.00 -8.58; Si -0.70 -1.61 8.46; Si 1.75 0.19 8.46; Si -1.04 1.42 8.46; Rh -2.75 -4.75 -6.77; Si -0.66 -1.64 -8.53; Rh 5.49 0.00 -6.77; Rh -2.74 4.76 -6.77; Si 1.75 0.25 -8.53; Si -1.09 1.40 -8.53; N -4.47 -2.85 7.03; N -0.23 5.30 7.03; N 4.71 -2.45 7.03; N 4.28 -5.29 5.65; N 6.72 -1.06 5.65; Rh -6.72 3.88 -4.26; N -2.41 -1.33 -8.45; N 2.36 -1.42 -8.45; N 0.05 2.75 -8.45; Rh -6.71 5.45 -2.12; Rh -8.08 3.11 -2.12; Rh 8.04 -3.07 2.33; N -2.46 -1.44 8.49; N 2.48 -1.41 8.49; N -0.02 2.85 8.49; Rh 6.76 -5.43 2.32; Rh 8.02 -4.63 0.00; Rh -8.05 4.67 0.03; Si -6.21 -0.18 7.06; Si 3.27 -5.29 7.06; Si 2.95 5.48 7.06; N -6.72 3.88 5.45; Rh 5.24 -4.60 -6.48; Si -7.40 2.28 5.54; N 6.72 -3.88 5.53; Rh -6.69 2.32 -6.42; Rh -5.38 4.69 -6.42; N -4.47 4.91 7.02; Rh 6.69 -5.45 -4.38; Rh 6.84 -2.23 -6.48; Rh 8.10 -3.12 -4.39; N -4.24 2.47 8.49; N -0.01 -4.91 8.49; N 4.26 2.44 8.49; Si 5.99 -5.47 5.58; N -0.06 -4.95 -8.59; N -4.26 2.54 -8.59; N 4.33 2.43 -8.59; N -6.95 1.42 7.02; N -0.24 -2.46 9.91; N 2.26 1.03 9.91; N -2.01 1.44 9.91; N -0.20 -2.48 -9.97; N -2.04 1.42 -9.97; N 2.25 1.07 -9.97; Si 5.54 -2.48 -8.49; Si 5.68 -2.46 8.47; Si -3.44 -1.38 -9.87; Si 2.91 -2.29 -9.87; Si 0.53 3.67 -9.87; Si -3.44 -1.41 9.94; Si 2.95 -2.27 9.94; Si 0.49 3.69 9.94; Si -4.97 4.07 8.46; N 6.47 -1.00 -8.45; Si -4.95 4.08 -8.56; Si 0.51 -4.08 -9.90; Si -3.79 1.60 -9.90; Si 3.28 2.49 -9.90; Si 0.49 -4.07 9.93; Si -3.77 1.61 9.93; Si 3.28 2.46 9.93; N 2.26 -3.90 -9.79; N -4.51 0.00 -9.79; N 2.25 3.91 -9.79; Si 8.46 -3.71 5.58; N 6.71 -1.03 8.50; N 4.26 -5.31 8.50; Si -7.76 5.27 5.54; N -4.48 0.00 9.95; N 2.24 -3.88 9.95; N 2.24 3.88 9.95; Rh 9.38 -5.36 2.06; N 4.35 -5.53 -8.45; Rh -9.38 5.44 -2.19; N -8.81 5.27 4.14; N -4.46 -2.85 9.91; N -0.23 5.29 9.92; N 4.70 -2.44 9.92; N -4.48 -2.76 -9.97; N 4.64 -2.50 -9.97; N -0.15 5.27 -9.97; Rh -8.08 4.64 -6.42; N 0.00 0.00 -11.36; Rh 8.09 -4.80 -6.48; N -6.72 3.88 8.45; Si -0.71 -1.60 11.35; Si 1.75 0.19 11.35; Si -1.03 1.43 11.35; Si -7.43 2.27 8.46; N 6.72 -3.88 8.47; Si -7.43 2.25 -8.56; N 6.72 -3.88 -8.58; N -6.72 3.88 -8.67; Si 3.31 -5.31 -9.85; Si -6.26 -0.20 -9.85; Si 2.95 5.52 -9.85; N -2.46 -1.42 -11.34; N 2.46 -1.42 -11.34; N 0.01 2.85 -11.34; Rh 9.42 -5.44 -4.34; Si 3.29 -5.30 9.95; Si -6.23 -0.19 9.95; Si 2.95 5.49 9.95; Si 6.01 -5.49 8.47; Si 6.10 -5.60 -8.49; N -4.46 4.91 9.91; N 9.16 -5.29 5.65; N -4.47 4.95 -9.97; N -6.95 1.41 9.91; N -6.91 1.40 -9.97; N 0.00 -4.91 11.36; N -4.25 2.46 11.36; N 4.26 2.45 11.36; N -8.73 5.31 7.02; Si 8.47 -3.69 8.47; Si 8.52 -3.55 -8.49; Si -7.76 5.30 8.46; Si -7.77 5.32 -8.56; Si 5.67 -2.46 11.36; Si -4.96 4.07 11.34; N 6.70 -1.04 -11.33; N 4.27 -5.32 -11.33; N 9.34 -5.10 -8.45; N 9.19 -5.29 8.50; N 6.72 -3.88 -11.35; Si -7.43 2.27 11.34; N -6.72 3.88 11.36; Si 6.02 -5.49 11.36; N -8.74 5.32 9.91; N -8.77 5.30 -9.97; Si 8.47 -3.68 11.36; Si -7.75 5.31 11.34; N 9.19 -5.28 -11.33"}, "run_times": ["relaxations with the learned potential PET-MAD, which propose the guest's sites, 3 runs (108 to 293 atoms): 85 to 813 s each on 16 vCPUs (AMD EPYC).", "r²SCAN relaxation, 3 runs (108 to 109 atoms): 135 to 256 s each on 8 vCPUs (AMD EPYC).", "r²SCAN single point, with a search for lower electronic states, in the DFT code, 13 runs (108 to 293 atoms): 35 to 376 s each on one H200.", "r²SCAN single point, with a search for lower electronic states, in the DFT code (108 atoms): 406 s on 16 vCPUs (Intel Xeon).", "PBEsol stresses of the perfect crystal, for its lattice, in the DFT code (1 atoms): 6 s on 16 vCPUs (AMD EPYC).", "PBEsol single point, with a search for lower electronic states, in the DFT code (108 atoms): 180 s on 16 vCPUs (AMD EPYC).", "PBEsol single point, with a search for lower electronic states, in the DFT code, 3 runs (108 to 294 atoms): 25 to 90 s each on one H100.", "RPBE stresses of the perfect crystal, for its lattice, in the DFT code (1 atoms): 5 s on 16 vCPUs (AMD EPYC).", "RPBE single point, with a search for lower electronic states, in the DFT code (108 atoms): 289 s on 16 vCPUs (AMD EPYC).", "RPBE single point, with a search for lower electronic states, in the DFT code, 5 runs (108 to 293 atoms): 24 to 97 s each on one H200.", "r²SCAN relaxation, 10 runs (293 atoms): 298 to 689 s each on 16 vCPUs (AMD EPYC, Intel Xeon).", "r²SCAN relaxation, 5 runs (293 to 294 atoms): 13 to 23 s each on one H200.", "PBEsol single point, with a search for lower electronic states, in the DFT code, 4 runs (293 atoms): 39 to 79 s each on one H200.", "r²SCAN relaxation, 3 runs (293 to 294 atoms): 28 to 89 s each on one H100.", "r²SCAN single point, with a search for lower electronic states, in the DFT code, 3 runs (293 to 294 atoms): 286 to 454 s each on one H100.", "RPBE single point, with a search for lower electronic states, in the DFT code, 2 runs (293 to 294 atoms): 89 to 108 s each on one H100."]}